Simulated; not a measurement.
{"material": "amorphous SiO₂/largely crystalline HfO₂ with an oxide layer of 75% Tl and 25% Lu", "family": "dipole layers between amorphous silica and largely crystalline hafnia", "design": {"dopant": "Tl", "codopant": "Lu", "share": 25}, "added_cations_1e14_per_cm2": {"Lu": 1.81, "Tl": 5.44}, "method": "Learned potentials made this structure. NEP89 quenched the two films, and PET-MAD relaxed them, and then, with every mass set to 25 u, melted the middle of the stack at 5000 K, held it at 3200 K for 4.5 ps, cooled it to 1400 K in 9 ps and then to 100 K, and relaxed it. r²SCAN at 500 eV (PAW, Γ point, dipole correction) then relaxed it for up to 12 steps, towards 0.12 eV/Å. Atoms tagged 0 stayed where the potentials put them, and those tagged 2 moved as one body. The undoped stacks' and crystalline oxides' values were calculated beforehand in the DFT code, with the same PAW files. A threshold shift is the vacuum step of a blank, which is the same stack with a layer of HfO₂, less this stack's.", "check_against_measurements": "This method missed its check: for six elements, differences between mean shifts were 0.32 V off, where 0.25 was allowed and predicting no change gives 0.44. That supports a large change's direction, and not its size. The other quantities are unchecked. No measured shift was compared for Lu. No measured shift was compared for Tl.", "limits": "There is no silicon channel, gate metal or fixed charge, and the layer was put at the interface by hand. The potentials have no explicit long-range electrostatics. PET-MAD's energies favour large dipoles more than r²SCAN's do, so it probably exaggerates differences between layers. The slab's free faces can set its gap. The melt's height is fixed by an assumed volume for each oxide, which the added thickness mostly repeats.", "note": "This is one small glass. Its step scatters from glass to glass by 0.6 to 1.2 V, depending on the layer, so only the mean of many is a prediction. A state's shares are as the DFT code divides it among the atoms, and another division would give other shares.", "zero_of_the_shifts": "The blank only adds HfO₂ to HfO₂, which should shift nothing, yet its vacuum step lies 0.26 ± 0.05 V from that of the stack with no layer, for an unknown cause. So the zero of these shifts is unsure by about that much, and those from the blank were mostly more negative than the measured ones.", "threshold_shift_of_all_cells_V": {"mean": -0.872, "standard_error": 0.071, "cells": 125, "mean_from_the_stack_with_no_layer": -0.607}, "r2SCAN": {"vacuum_step_hafnia_less_silica_eV": -1.951, "slab_gap_eV": 2.951, "highest_filled_state_shares": {"Si": 0.02, "O": 0.86, "Hf": 0.01, "Lu": 0.07, "Tl": 0.05}, "lowest_empty_state_shares": {"Si": 0.0, "O": 0.4, "Hf": 0.6, "Lu": 0.0, "Tl": 0.0}, "threshold_shift_V": 0.579, "largest_force_left_eV_per_angstrom": 0.057, "dopants": {"Lu": {"effective_coordination_number": 4.46, "oxygen_bond_angstrom": 2.151, "share_of_its_oxygens_on_Si": 0.12, "share_of_its_oxygens_on_Hf": 0.75}, "Tl": {"effective_coordination_number": 3.0, "oxygen_bond_angstrom": 2.617, "share_of_its_oxygens_on_Si": 0.27, "share_of_its_oxygens_on_Hf": 0.67}}, "Si_O_Si_bridges": 47, "oxygens_on_one_Si": 3, "O_O_bonds": 0}, "structure_from_the_learned_potentials": {"cell_angstrom": [10.5, 10.5, 29.0], "elements": "Si Si Si O Si O Si O O O O Si Si Si Si O O Si O Si Si O O Si O Si O O Si O O Si O Si O Si Si O Si Si Si O O O O O O O O Si O O O O Si O O O O O O O O O O O O O O O O O O Hf Hf O O O O O O O O O Hf O O O O O O O O Hf O O O Hf O Hf O O Hf O Hf Hf Hf O O O Hf O O Hf Hf O O Hf O O Hf Hf O O O Hf Hf O O Hf Hf O Hf O O O O Hf Hf O O Hf O O Lu O Tl Tl O O Tl Tl O Tl Lu Tl O O", "tags": "10111100011101110101110110100110100001000111000001010100100100000101011121111211211122212221211122121122112222222211222211212111121121211212122111111111111111", "positions_angstrom": [[2.882, 6.225, 11.396], [4.583, 10.281, 6.117], [5.687, 5.782, 11.047], [9.543, 9.63, 13.818], [9.625, 9.201, 12.164], [8.261, 3.858, 10.069], [7.96, 3.932, 8.503], [3.571, 0.845, 5.359], [2.392, 4.998, 7.621], [1.985, 2.137, 12.163], [5.788, 6.684, 9.702], [8.476, 6.375, 11.768], [2.43, 1.911, 5.876], [3.07, 1.184, 11.434], [5.425, 2.62, 10.418], [2.881, 0.869, 9.855], [4.439, 0.126, 7.72], [1.244, 3.588, 12.238], [9.932, 1.533, 7.375], [9.176, 3.667, 11.362], [8.127, 1.089, 11.101], [4.404, 6.137, 11.946], [4.771, 2.489, 8.898], [2.109, 9.08, 12.625], [5.713, 4.18, 10.74], [3.667, 1.329, 8.521], [3.058, 6.167, 9.782], [2.744, 3.464, 5.448], [8.448, 7.494, 6.674], [9.138, 7.595, 12.559], [3.216, 10.254, 12.181], [3.612, 7.319, 6.404], [0.422, 3.582, 13.622], [7.721, 10.218, 5.935], [0.664, 5.128, 5.755], [2.115, 6.365, 8.452], [6.062, 6.389, 8.142], [8.711, 2.278, 12.083], [2.249, 4.91, 5.996], [8.604, 1.15, 8.229], [9.87, 1.815, 5.771], [4.407, 2.084, 11.557], [9.84, 8.738, 10.44], [8.816, 6.419, 10.187], [9.361, 3.34, 5.434], [0.924, 1.578, 5.307], [7.606, 2.42, 8.044], [9.434, 7.773, 7.952], [8.337, 8.736, 5.633], [9.858, 7.479, 9.475], [4.711, 6.505, 7.282], [6.65, 1.568, 10.627], [7.852, 10.403, 7.548], [8.239, 10.158, 11.8], [9.651, 4.77, 6.178], [9.295, 4.494, 7.75], [0.717, 6.616, 9.222], [6.132, 10.405, 5.59], [3.072, 6.178, 5.348], [8.946, 4.921, 12.387], [4.128, 8.732, 5.818], [7.008, 7.414, 7.368], [8.808, 6.131, 5.843], [6.715, 4.896, 8.132], [2.352, 7.602, 7.414], [0.725, 9.717, 12.107], [8.712, 0.802, 5.192], [2.156, 4.925, 12.066], [2.51, 1.845, 7.503], [9.035, 1.008, 9.76], [6.88, 6.308, 12.001], [0.227, 3.615, 10.964], [8.687, 1.676, 23.735], [1.608, 7.107, 19.766], [9.224, 1.802, 18.239], [3.062, 6.296, 18.822], [4.06, 1.94, 16.376], [8.656, 3.427, 21.78], [9.643, 4.992, 16.257], [0.359, 3.305, 18.151], [1.002, 8.662, 23.808], [10.484, 1.73, 20.196], [7.748, 1.447, 19.763], [0.493, 5.134, 20.077], [4.811, 5.165, 22.264], [8.69, 8.669, 23.744], [8.654, 10.416, 21.788], [5.732, 6.85, 18.075], [5.931, 3.418, 21.968], [3.441, 1.669, 23.747], [8.66, 6.927, 21.779], [10.238, 10.419, 18.275], [0.686, 6.921, 21.979], [1.452, 3.24, 19.782], [4.506, 5.048, 16.27], [8.849, 8.66, 16.487], [3.442, 8.66, 23.735], [7.4, 6.918, 23.361], [7.397, 3.561, 14.975], [10.067, 5.173, 22.266], [7.665, 1.102, 17.237], [5.797, 5.151, 20.116], [7.395, 3.422, 23.361], [3.408, 6.898, 21.787], [6.639, 7.116, 19.745], [1.07, 10.362, 19.798], [10.067, 8.668, 22.278], [3.401, 10.422, 21.79], [3.402, 3.409, 21.781], [3.44, 5.156, 23.741], [10.067, 1.67, 22.273], [1.0, 1.671, 23.803], [0.997, 5.171, 23.799], [7.398, 10.42, 23.369], [6.328, 10.411, 19.702], [0.386, 6.986, 18.133], [0.679, 3.42, 21.982], [2.152, 10.416, 23.378], [6.251, 8.666, 23.792], [0.68, 10.418, 21.995], [6.775, 3.23, 19.88], [4.578, 5.161, 18.187], [6.246, 5.169, 23.79], [2.337, 1.338, 19.24], [8.687, 5.177, 23.731], [9.792, 5.156, 18.218], [4.088, 1.843, 18.327], [5.125, 0.095, 18.192], [10.433, 8.615, 20.217], [2.15, 6.912, 23.371], [9.336, 8.41, 18.315], [2.334, 8.922, 19.33], [4.81, 1.67, 22.27], [9.692, 1.95, 16.013], [6.248, 1.675, 23.794], [8.422, 6.536, 18.845], [5.714, 3.246, 18.161], [4.818, 8.664, 22.268], [9.354, 3.567, 14.958], [5.926, 10.419, 21.984], [5.339, 8.653, 20.248], [2.151, 3.416, 23.369], [5.932, 6.915, 21.97], [3.163, 3.69, 18.809], [6.218, 2.082, 15.979], [5.214, 1.747, 20.21], [6.425, 6.024, 15.175], [2.466, 3.935, 15.724], [7.656, 8.949, 19.282], [8.386, 3.734, 18.75], [1.69, 0.626, 15.01], [3.868, 8.558, 17.165], [2.253, 8.906, 14.204], [5.852, 9.402, 13.239], [8.581, 10.478, 15.439], [0.169, 7.45, 14.887], [2.282, 7.637, 11.867], [6.693, 0.496, 14.729]]}, "structure_after_r2SCAN": {"cell_angstrom": [10.5, 10.5, 29.0], "elements": "Si Si Si O Si O Si O O O O Si Si Si Si O O Si O Si Si O O Si O Si O O Si O O Si O Si O Si Si O Si Si Si O O O O O O O O Si O O O O Si O O O O O O O O O O O O O O O O O O Hf Hf O O O O O O O O O Hf O O O O O O O O Hf O O O Hf O Hf O O Hf O Hf Hf Hf O O O Hf O O Hf Hf O O Hf O O Hf Hf O O O Hf Hf O O Hf Hf O Hf O O O O Hf Hf O O Hf O O Lu O Tl Tl O O Tl Tl O Tl Lu Tl O O", "tags": "10111100011101110101110110100110100001000111000001010100100100000101011121111211211122212221211122121122112222222211222211212111121121211212122111111111111111", "positions_angstrom": [[2.905, 6.191, 11.386], [4.583, 10.281, 6.117], [5.708, 5.744, 11.043], [9.57, 9.554, 13.789], [9.658, 9.152, 12.137], [8.277, 3.838, 10.068], [7.96, 3.932, 8.503], [3.571, 0.845, 5.359], [2.392, 4.998, 7.621], [2.021, 2.072, 12.147], [5.797, 6.666, 9.711], [8.505, 6.322, 11.745], [2.43, 1.911, 5.876], [3.108, 1.116, 11.428], [5.443, 2.583, 10.415], [2.904, 0.827, 9.849], [4.439, 0.126, 7.72], [1.288, 3.522, 12.192], [9.932, 1.533, 7.375], [9.209, 3.62, 11.341], [8.149, 1.051, 11.089], [4.425, 6.102, 11.941], [4.771, 2.489, 8.898], [2.129, 9.039, 12.629], [5.728, 4.141, 10.744], [3.667, 1.329, 8.521], [3.069, 6.186, 9.773], [2.744, 3.464, 5.448], [8.448, 7.494, 6.674], [9.174, 7.541, 12.53], [3.258, 10.186, 12.17], [3.612, 7.319, 6.404], [0.493, 3.528, 13.594], [7.721, 10.218, 5.935], [0.664, 5.128, 5.755], [2.115, 6.365, 8.452], [6.062, 6.389, 8.142], [8.732, 2.239, 12.069], [2.249, 4.91, 5.996], [8.604, 1.15, 8.229], [9.87, 1.815, 5.771], [4.443, 2.018, 11.558], [9.862, 8.708, 10.429], [8.805, 6.4, 10.16], [9.361, 3.34, 5.434], [0.924, 1.578, 5.307], [7.606, 2.42, 8.044], [9.434, 7.773, 7.952], [8.337, 8.736, 5.633], [9.86, 7.451, 9.462], [4.711, 6.505, 7.282], [6.671, 1.529, 10.614], [7.852, 10.403, 7.548], [8.266, 10.116, 11.779], [9.651, 4.77, 6.178], [9.295, 4.494, 7.75], [0.712, 6.585, 9.217], [6.132, 10.405, 5.59], [3.072, 6.178, 5.348], [9.019, 4.886, 12.356], [4.128, 8.732, 5.818], [7.008, 7.414, 7.368], [8.808, 6.131, 5.843], [6.715, 4.896, 8.132], [2.352, 7.602, 7.414], [0.757, 9.677, 12.088], [8.712, 0.802, 5.192], [2.195, 4.856, 12.007], [2.51, 1.845, 7.503], [9.054, 0.984, 9.75], [6.913, 6.231, 12.003], [0.257, 3.53, 10.934], [8.96, 1.53, 23.73], [1.816, 6.967, 19.722], [9.417, 1.666, 18.212], [3.244, 6.151, 18.753], [4.177, 1.821, 16.399], [8.93, 3.281, 21.776], [9.783, 4.843, 16.266], [0.566, 3.172, 18.132], [1.275, 8.516, 23.804], [10.7, 1.587, 20.193], [7.962, 1.298, 19.76], [0.697, 4.993, 20.078], [5.084, 5.018, 22.26], [8.964, 8.522, 23.74], [8.927, 10.269, 21.784], [5.932, 6.709, 18.068], [6.204, 3.271, 21.964], [3.714, 1.522, 23.742], [8.933, 6.78, 21.774], [10.425, 10.278, 18.259], [0.96, 6.774, 21.974], [1.65, 3.098, 19.761], [4.77, 4.862, 16.267], [9.009, 8.523, 16.488], [3.716, 8.513, 23.73], [7.674, 6.771, 23.356], [7.563, 3.411, 14.957], [10.34, 5.026, 22.261], [7.829, 1.027, 17.231], [5.999, 5.003, 20.109], [7.668, 3.276, 23.356], [3.681, 6.752, 21.782], [6.851, 6.977, 19.724], [1.258, 10.221, 19.774], [10.34, 8.521, 22.273], [3.674, 10.275, 21.785], [3.675, 3.262, 21.776], [3.714, 5.009, 23.736], [10.341, 1.524, 22.268], [1.273, 1.524, 23.798], [1.271, 5.024, 23.794], [7.672, 10.273, 23.364], [6.53, 10.266, 19.685], [0.581, 6.842, 18.108], [0.952, 3.274, 21.978], [2.425, 10.269, 23.374], [6.525, 8.519, 23.788], [0.953, 10.271, 21.99], [6.99, 3.075, 19.861], [4.787, 5.013, 18.182], [6.519, 5.022, 23.785], [2.533, 1.196, 19.238], [8.961, 5.03, 23.727], [9.989, 5.017, 18.214], [4.277, 1.7, 18.338], [5.318, -0.045, 18.184], [10.648, 8.471, 20.209], [2.424, 6.766, 23.367], [9.535, 8.268, 18.297], [2.53, 8.786, 19.306], [5.083, 1.523, 22.266], [9.887, 1.798, 16.005], [6.521, 1.529, 23.789], [8.62, 6.398, 18.832], [5.919, 3.094, 18.152], [5.092, 8.517, 22.263], [9.507, 3.419, 14.972], [6.199, 10.272, 21.98], [5.559, 8.512, 20.244], [2.424, 3.27, 23.365], [6.206, 6.768, 21.965], [3.371, 3.556, 18.826], [6.342, 1.982, 15.969], [5.429, 1.596, 20.209], [6.684, 5.902, 15.189], [2.674, 3.904, 15.698], [7.859, 8.809, 19.261], [8.596, 3.595, 18.756], [1.912, 0.614, 15.051], [4.089, 8.423, 17.13], [2.267, 8.875, 14.21], [5.978, 9.332, 13.146], [8.692, 10.347, 15.457], [0.24, 7.334, 14.802], [2.278, 7.574, 11.905], [6.776, 0.336, 14.781]]}, "run_times": ["melt and quench of 2 cells with the learned potential PET-MAD, 64 runs (158 atoms): 1,978 to 5,809 s each on 4 vCPUs (AMD EPYC, Intel Xeon).", "r²SCAN relaxation, 126 runs (158 atoms): 113 to 1,008 s each on 16 vCPUs (AMD EPYC, Intel Xeon).", "HSE06 single point, 3 runs (158 atoms): 393 to 486 s each on 16 vCPUs (AMD EPYC)."]}